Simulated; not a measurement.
{"formula": "C20H12FeN8Pd", "space_group": "P-1", "property": "orbital make-up of the electronic states", "method": {"name": "r²SCAN+rVV10, with Löwdin's projections of the states", "program": "our DFT code", "known_error": "In our tests on 61 crystals, our DFT code and VASP agreed within 0.05 eV on a centre and 1 point on a share nine times in ten, but another choice of orbitals often changes a share by 10 to 60% of itself, and typically moves a centre by 0.1 eV, or by 0.3 for an early metal's d and 0.7 for a metal's p."}, "notes": ["Our DFT code projects the states on free atoms' orbitals, made orthogonal by Löwdin's method, and our own script averages over energy, so counts and shares are approximate.", "A shell's centre is the mean energy of the middle 80% of its filled states, over all its element's atoms, and its marks are the means around their 10% and 90% points. Its count includes its share of the bonds, so a formally empty shell has one too.", "Energies are from the valence-band top, and states are counted down to −12 eV. A shell may have gaps between its marks, so its centre is a mean and needn't be a level. Weight in a distant band can pull a mark far out, and the centre too.", "The shares of the highest filled and the lowest empty state are means over any states that are degenerate with them. Those within 0.3 eV can differ, since a flatter band nearby can outweigh that state.", "The rest of the states lies in shells that aren't named, such as most elements' outer s, or in no orbital, as between the atoms. Most metals' empty p shells aren't projected on, so their neighbours' counts and shares take in part of that weight.", "The remaining notes are on the crystal's structure and ground state.", "The gap in r²SCAN+rVV10 is typically 20 to 30% too narrow, by our tests."], "caution": "Some of these results are doubtful; see the notes after them.", "structure": {"cell": {"a": 7.04, "b": 7.081, "c": 9.925, "alpha": 72.32, "beta": 74.01, "gamma": 89.84}, "sites": [["Fe", "1a", 0, 0, 0], ["Pd", "1e", 0.5, 0.5, 0], ["C", "2i", 0.0746, 0.6148, 0.7114], ["C", "2i", 0.0611, 0.2381, 0.4896], ["C", "2i", 0.086, 0.3198, 0.3375], ["C", "2i", 0.1284, 0.7802, 0.4085], ["C", "2i", 0.1398, 0.8604, 0.258], ["C", "2i", 0.2171, 0.172, 0.5513], ["C", "2i", 0.2635, 0.6322, 0.6097], ["C", "2i", 0.2926, 0.7155, 0.4601], ["C", "2i", 0.3072, 0.7011, 0.9725], ["C", "2i", 0.3213, 0.3073, 0.9737], ["N", "2i", 0.0172, 0.0917, 0.7893], ["N", "2i", 0.1892, 0.8155, 0.9712], ["N", "2i", 0.1995, 0.1064, 0.6927], ["N", "2i", 0.2049, 0.1936, 0.9716], ["H", "2i", 0.0568, 0.5495, 0.8285], ["H", "2i", 0.232, 0.3323, 0.2598], ["H", "2i", 0.2808, 0.8824, 0.1738], ["H", "2i", 0.3655, 0.1752, 0.4794], ["H", "2i", 0.3865, 0.5778, 0.6524], ["H", "2i", 0.4381, 0.7327, 0.3809]], "relaxed_in": "r²SCAN+rVV10", "starting_structure": "a measured one from the Crystallography Open Database"}, "values": {"filled_shells": {"Fe 3d": {"electrons_per_atom": 6.5, "centre_eV": -1.06, "lower_mark_eV": -6.0, "upper_mark_eV": -0.1}, "Pd 4d": {"electrons_per_atom": 8.8, "centre_eV": -3.76, "lower_mark_eV": -7.7, "upper_mark_eV": -2.1}, "C 2p": {"electrons_per_atom": 2.6, "centre_eV": -5.57, "lower_mark_eV": -9.5, "upper_mark_eV": -2.4}, "N 2p": {"electrons_per_atom": 3.3, "centre_eV": -4.88, "lower_mark_eV": -8.5, "upper_mark_eV": -2.2}, "H 1s": {"electrons_per_atom": 0.7, "centre_eV": -6.85, "lower_mark_eV": -10.0, "upper_mark_eV": -4.2}}, "shares_within_0.3_eV_of_the_valence_band_top_percent": {"Fe 3d": 79, "C 2p": 16, "Pd 4d": 2, "N 2p": 2, "the rest": 1}, "shares_within_0.3_eV_of_the_conduction_band_bottom_percent": {"C 2p": 84, "N 2p": 12, "Fe 3d": 1, "the rest": 3}, "shares_of_the_highest_filled_state_percent": {"Fe 3d": 82, "C 2p": 15, "N 2p": 3, "Pd 4d": 1}, "shares_of_the_lowest_empty_state_percent": {"C 2p": 83, "N 2p": 10, "Fe 3d": 2, "the rest": 4}}, "ground_state": {"method": "r²SCAN+rVV10", "program": "our DFT code", "energy_above_hull_meV_per_atom": 264, "magnetic_order": "none"}, "notes_on_the_results": {"notes": ["What a shell has below the lowest energy that is counted, as in the 2s bands of N, O and F, is left out, so its count can be short. That limit may run through a band here, so the marks and centres of H 1s may depend on it."]}, "run_times": {"this_property": ["Our DFT code, r²SCAN+rVV10 single point with density of states (42 atoms, 48 k-points, 486-point k-mesh for the density of states): 2.7 min on 16 vCPUs (AMD EPYC)."]}}